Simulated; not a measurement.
{"formula": "KHg(OCN)3", "space_group": "Pnma", "property": "electric field gradients and quadrupole couplings", "method": {"name": "r²SCAN", "program": "dft", "known_error": "These runs use's own PAW data, which differ from the ground state's."}, "notes": ["The gradients are for atoms at rest. Vzz is the tensor's principal value of largest size. A coupling is the size of eQVzz/h, for the isotope's tabulated quadrupole moment Q (Stone, IAEA, INDC(NDS)-0833, 2021). A site's number counts its element's sites in the structure's order.", "Spin–orbit coupling is left out, which can move the gradients at and beside Hg. In our tests it moved some heavy elements' by next to nothing, and Bi's in Bi₂Se₃ by over half.", "We haven't compared a gradient at Hg with measurement, so the known error doesn't cover it.", "The remaining notes are on the crystal's structure and ground state.", "The gap in r²SCAN is typically 20 to 30% too narrow, by our tests."], "structure": {"cell": {"a": 10.394, "b": 3.963, "c": 17.456}, "sites": [["K", "4c", 0.09, 0.25, 0.1616], ["Hg", "4c", 0.1494, 0.25, 0.5364], ["C", "4c", 0.1269, 0.25, 0.371], ["C", "4c", 0.1204, 0.25, 0.9664], ["C", "4c", 0.1192, 0.25, 0.7013], ["O", "4c", 0.029, 0.25, 0.9245], ["O", "4c", 0.0406, 0.25, 0.7505], ["O", "4c", 0.1876, 0.25, 0.3136], ["N", "4c", 0.06, 0.25, 0.4275], ["N", "4c", 0.2028, 0.25, 0.6536], ["N", "4c", 0.2104, 0.25, 0.009]], "relaxed_in": "r²SCAN", "starting_structure": "a measured one from the Crystallography Open Database"}, "values": {"sites": {"K": {"Vzz_1e21_V_per_m2": 0.51, "asymmetry": 0.73, "isotope": "39K", "quadrupole_coupling_size_MHz": 0.749, "highest_NQR_line_MHz": 0.406}, "Hg": {"Vzz_1e21_V_per_m2": -47.0, "asymmetry": 0.24, "Vzz_axis": "towards a neighbouring N", "isotope": "201Hg", "quadrupole_coupling_size_MHz": 440, "highest_NQR_line_MHz": 222}, "C1": {"Vzz_1e21_V_per_m2": -4.22, "asymmetry": 0.29}, "C2": {"Vzz_1e21_V_per_m2": -3.9, "asymmetry": 0.12}, "C3": {"Vzz_1e21_V_per_m2": -4.25, "asymmetry": 0.28}, "O1": {"Vzz_1e21_V_per_m2": 9.61, "asymmetry": 0.18, "isotope": "17O", "quadrupole_coupling_size_MHz": 5.95, "highest_NQR_line_MHz": 1.77}, "O2": {"Vzz_1e21_V_per_m2": 8.32, "asymmetry": 0.29, "isotope": "17O", "quadrupole_coupling_size_MHz": 5.15, "highest_NQR_line_MHz": 1.52}, "O3": {"Vzz_1e21_V_per_m2": 7.96, "asymmetry": 0.43, "isotope": "17O", "quadrupole_coupling_size_MHz": 4.93, "highest_NQR_line_MHz": 1.43}, "N1": {"Vzz_1e21_V_per_m2": 2.91, "asymmetry": 0.48, "isotope": "14N", "quadrupole_coupling_size_MHz": 1.44, "highest_NQR_line_MHz": 1.25}, "N2": {"Vzz_1e21_V_per_m2": 2.87, "asymmetry": 0.29, "isotope": "14N", "quadrupole_coupling_size_MHz": 1.42, "highest_NQR_line_MHz": 1.16}, "N3": {"Vzz_1e21_V_per_m2": 1.08, "asymmetry": 0.66, "isotope": "14N", "quadrupole_coupling_size_MHz": 0.532, "highest_NQR_line_MHz": 0.487}}}, "ground_state": {"method": "r²SCAN", "program": "dft", "energy_above_hull_meV_per_atom": 191, "magnetic_order": "none"}, "run_times": {"this_property": ["r²SCAN single point with electric field gradients (44 atoms, 60 k-points): 92 s on 4 vCPUs (Intel Xeon)."]}}